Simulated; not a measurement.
{"molecule": "WI", "what": "How tungsten monoiodide ionises, takes up an electron and breaks into ions, in the gas", "formula": "IW", "about": "Each species is calculated as one molecule in vacuum, in its lowest form found. Molecules are chosen to fill series, and some have never been made.", "series": ["The ions of MI, in the gas", "The ions of WX, in the gas", "The ions of WOₙI, in the gas", "The ions of WIₙ, in the gas", "Ions by the loss of I from MI, in the gas", "Ions by the loss of X from WX, in the gas", "Ions by the loss of I from WOₙI, in the gas", "Ions by the loss of I from WIₙ, in the gas"], "method": {"program": "PySCF 2.15.1, with density fitting. Our own code converges most of its orbitals, by direct minimisation, moves the atoms, and does some of its sums in a faster order.", "structures": "Relaxed in ωB97X-D3(BJ) and def2-TZVP (def2-SVP on C and H past 12 atoms), with core potentials beyond Kr, and with diffuse s and p functions for an anion. Differences of its forces gave the harmonic vibrations. Hirshfeld's charges and spins rest on spherical, spin-restricted Hartree–Fock atoms in their ground configurations, with fractional fillings.", "search": "A neutral's shapes, conformers and spins were searched with the learned potential OrbMol-v2, and then with DFT. Each ion was relaxed in its likely spins, first in def2-SVP, from the neutral's structure, from forms that the potential proposed and, with up to 8 atoms, from stretched and bent ones. It's the lowest form that any start reached, even if its bonds changed. Other isomers weren't searched for, and may lie lower.", "energies": "Differences of single points on those structures, with all electrons and scalar relativity (X2C), in x2c-TZVPPall with diffuse s, p and d functions (on H, x2c-TZVPall with a diffuse s). Each electronic state is the lowest found in ωB97X-D3(BJ), and the other methods start from it. Open shells are unrestricted, and so is a singlet where that was found to lower it. The main method is ωB97M-V, whose VV10 term is added after convergence, and B2GP-PLYP is a double hybrid. Each species has the spin that is lowest in ωB97M-V, unless all three other functionals put another lower. PBE0, and r²SCAN more so, tend to spread a hole or an extra electron too widely, which makes such ions too stable. An anion counts only if it holds its electron, in ωB97M-V and at its own structure, since the energy of one that doesn't depends on the basis.", "CCSD(T)": "On BHandHLYP's determinant of the same state, in x2c-QZVPPall with diffuse s to f functions (on H, x2c-TZVPPall with diffuse s and p). The empty orbitals are cut to the natural ones with fillings over about 10⁻⁴, and MP2 adds the rest. The valence is correlated, with the outer core of groups 1 to 12 and the filled d shell of groups 13 and 14. It isn't extrapolated to a complete basis.", "shared_terms": "Every method's value includes the same spin–orbit shift, from two-component X2C with Boettger's screening, in a split-valence basis, with 30% exact and 70% non-collinear Slater exchange, whose spin part is scaled where a transition metal's spin would otherwise change. In tests that scaling itself lowered a state by up to 0.14 eV (2% of an ionisation energy), and which states had it isn't recorded. The shift can also miss much of a degenerate level's lowering, which matters most in small radicals of heavy metals. Adiabatic values and thresholds are for 0 K, with the same unscaled zero-point energies. Vertical ones have none. An affinity is positive where the anion lies below the neutral.", "neutrals_whose_search_was_refined_in_PBE0-D3(BJ)_in_dft": ["WI"]}, "checks_against_measurements": ["On 24 measured vertical ionisation energies of transition metals' compounds (d⁰ and d¹⁰ halides and oxides, metallocenes and two carbonyls), ωB97M-V is off by a mean of 0.22 eV (2.3%), which passes the limit of 5% that was set beforehand, as do its trends. It had no case like this one, so this counts as unchecked.", "On 23 measured adiabatic ionisation energies of transition metals' compounds (small oxides, carbonyls, Cp compounds and three monofluorides), ωB97M-V is off by a mean of 0.22 eV (2.9%), which passes the limit of 5% that was set beforehand, as do its trends. It had no case like this one, so this counts as unchecked.", "On 36 measured adiabatic electron affinities of transition metals' compounds (mostly oxides and carbonyls, with only two halides), ωB97M-V is off by a mean of 0.20 eV (9.8%), which passes the limit of 12% that was set beforehand, as do its trends. It had no case like this one, so this counts as unchecked.", "On 14 measured vertical detachment energies (two thirds of them of metal halides' closed-shell anions), ωB97M-V is off by a mean of 0.13 eV (2.7%), but that is too few to judge. It gave no value for 1 more. Its mean signed error is -2.0%, and its largest is 0.22 eV. Its differences between related molecules are 17% off, and 5 of the 5 that are clearly not zero have the right sign. The other methods' mean errors are PBE0-D3(BJ) 11.1% on 14, r²SCAN-D4 15.0% on 14, B2GP-PLYP-D3(BJ) 5.4% on 14, CCSD(T) 1.2% on 14.", "On 16 measured thresholds of dissociative ionisation (of halomethanes, three hydrides and three carbonyls), ωB97M-V is off by a mean of 0.25 eV (2.1%), which passes the limit of 3% that was set beforehand, as do its trends. It had no case like this one, so this counts as unchecked.", "Vertical affinities and the other thresholds have no check of their own."], "check_of_the_search": "120 of these molecules, of up to 25 atoms, were drawn at random and calculated again from other starts, with twice the search. Of 63 main-group ones, 59 kept their ionisation energies and adiabatic affinity within 0.05 eV (about 0.5% of an ionisation energy), and in 1 a value changed by over 0.2 eV or only one search found the ion. Of 57 with a transition metal, 54 kept their ionisation energies and adiabatic affinity within 0.05 eV (about 0.5% of an ionisation energy), and in none a value changed by over 0.2 eV or only one search found the ion.", "check_in_a_second_code": "Psi4 1.11 repeated ωB97M-V's single points for 56 small molecules drawn at random, from its own first guess and with no search for the electronic state. Of 99 adiabatic ionisation energies and affinities, 88 agree within 0.02 eV (about 0.2% of an ionisation energy, or 1% of an affinity), and 9 differ by over 0.1 eV. In 8 of those Psi4's total energies are the higher, as they would be if it stopped in a higher state. The median difference is 0.3 meV. ", "doubts": ["ωB97X-D3(BJ)'s bonds from iodine to heavy atoms are often 1 to 2% shorter than PBE0-D3(BJ)'s, and probably too short and stiff. We estimate that this lowers every method's vertical affinity and detachment energy by about 0.05 eV for each iodine, and by up to 0.3 eV (10 to 17%) in SnI4.", "Some of these results are doubtful; see the notes after them."], "ionisation": {"vertical_ionisation_energy": {"eV": {"ωB97M-V": 7.71, "PBE0-D3(BJ)": 7.69, "r²SCAN-D4": 7.67, "B2GP-PLYP-D3(BJ)": 7.56, "CCSD(T)": 7.59}, "agreement": "They agree on its sign, and span 0.15 eV (2% of ωB97M-V's).", "of_which_eV": {"spin–orbit": -0.22}}, "adiabatic_ionisation_energy": {"eV": {"ωB97M-V": 7.64, "PBE0-D3(BJ)": 7.63, "r²SCAN-D4": 7.63, "B2GP-PLYP-D3(BJ)": 7.5, "CCSD(T)": 7.55}, "agreement": "They agree on its sign, and span 0.14 eV (2% of ωB97M-V's).", "of_which_eV": {"zero-point": 0.0, "spin–orbit": -0.22}}, "the_ion's_relaxation_from_the_neutral's_structure_in_ωB97M-V_eV": -0.07, "the_orbital_that_is_emptied_in_ωB97M-V": {"percent_on": {"W 5d": 70, "I 5p": 28}, "rms_radius_Å": 1.8, "without_that_electron_it_is_a": "quintet"}}, "attachment": {"vertical_electron_affinity": {"eV": {"ωB97M-V": 1.71, "PBE0-D3(BJ)": 1.38, "r²SCAN-D4": 1.32, "B2GP-PLYP-D3(BJ)": 1.54, "CCSD(T)": 1.67}, "agreement": "They agree on its sign, and span 0.39 eV (23% of ωB97M-V's).", "of_which_eV": {"spin–orbit": 0.25}}, "adiabatic_electron_affinity": {"eV": {"ωB97M-V": 1.81, "PBE0-D3(BJ)": 1.47, "r²SCAN-D4": 1.41, "B2GP-PLYP-D3(BJ)": 1.63, "CCSD(T)": 1.77}, "agreement": "They agree on its sign, and span 0.40 eV (22% of ωB97M-V's).", "of_which_eV": {"zero-point": 0.0, "spin–orbit": 0.26}}, "anion's_vertical_detachment_energy": {"eV": {"ωB97M-V": 1.83, "PBE0-D3(BJ)": 1.5, "r²SCAN-D4": 1.44, "B2GP-PLYP-D3(BJ)": 1.66, "CCSD(T)": 1.79}, "agreement": "They agree on its sign, and span 0.39 eV (21% of ωB97M-V's).", "of_which_eV": {"spin–orbit": 0.27}}, "the_ion's_relaxation_from_the_neutral's_structure_in_ωB97M-V_eV": -0.09, "the_extra_electron's_orbital_in_the_relaxed_anion_in_ωB97M-V": {"percent_on": {"W 6s": 78, "I 5p": 6, "beyond the free atoms' filled and partly filled shells": 12}, "rms_radius_Å": 2.4, "without_that_electron_it_is_a": "sextet"}}, "breaking": {"a_threshold_is": "The least energy that an electron has to bring, for two parts at rest in their lowest forms. An ion can appear later than that, since no barrier or rate of breaking is calculated, and attachment happens only at the molecule's resonances, which aren't calculated either. A negative threshold means that the step gives out energy. To break a bond into neutrals or an ion pair, an electron usually has to excite the molecule first, which can take several eV more than the energy given. Only the breaks that are listed were calculated, and another, such as one within a ligand or the loss of H2 or HX, may need less.", "breaks": [{"parts": [{"species": "W", "name": "tungsten atom", "spins": {"W": "septet", "W⁺": "sextet", "W⁻": "sextet"}, "in_ωB97M-V_eV": {"adiabatic ionisation energy": 7.57, "adiabatic electron affinity": 1.06}}, {"species": "I", "name": "iodine atom", "spins": {"I": "doublet", "I⁺": "triplet", "I⁻": "singlet"}, "in_ωB97M-V_eV": {"adiabatic ionisation energy": 10.32, "adiabatic electron affinity": 2.92}}], "thresholds": [{"bond dissociation energy at 0 K": "WI → W + I", "eV": {"ωB97M-V": 2.87, "PBE0-D3(BJ)": 2.9, "r²SCAN-D4": 2.91, "B2GP-PLYP-D3(BJ)": 3.11, "CCSD(T)": 2.82}, "agreement": "They agree on its sign, and span 0.29 eV (10% of ωB97M-V's).", "of_which_eV": {"zero-point": -0.01, "spin–orbit": -0.22}}, {"dissociative ionisation": "e⁻ + WI → W⁺ + I + 2 e⁻", "eV": {"ωB97M-V": 10.44, "PBE0-D3(BJ)": 10.72, "r²SCAN-D4": 10.83, "B2GP-PLYP-D3(BJ)": 10.63, "CCSD(T)": 10.46}, "agreement": "They agree on its sign, and span 0.39 eV (4% of ωB97M-V's).", "of_which_eV": {"zero-point": -0.01, "spin–orbit": -0.52}, "dissociation_energy_of_WI⁺_into_these_in_ωB97M-V_eV": 2.8}, {"dissociative ionisation": "e⁻ + WI → W + I⁺ + 2 e⁻", "eV": {"ωB97M-V": 13.19, "PBE0-D3(BJ)": 13.27, "r²SCAN-D4": 13.29, "B2GP-PLYP-D3(BJ)": 13.38, "CCSD(T)": 13.08}, "agreement": "They agree on its sign, and span 0.30 eV (2% of ωB97M-V's).", "of_which_eV": {"zero-point": -0.01, "spin–orbit": -0.43}, "dissociation_energy_of_WI⁺_into_these_in_ωB97M-V_eV": 5.55}, {"dissociative attachment": "e⁻ + WI → W⁻ + I", "eV": {"ωB97M-V": 1.81, "PBE0-D3(BJ)": 2.14, "r²SCAN-D4": 2.21, "B2GP-PLYP-D3(BJ)": 2.1, "CCSD(T)": 1.72}, "agreement": "They agree on its sign, and span 0.49 eV (27% of ωB97M-V's).", "of_which_eV": {"zero-point": -0.01, "spin–orbit": -0.24}, "dissociation_energy_of_WI⁻_into_these_in_ωB97M-V_eV": 3.61}, {"dissociative attachment": "e⁻ + WI → W + I⁻", "eV": {"ωB97M-V": -0.06, "PBE0-D3(BJ)": -0.06, "r²SCAN-D4": -0.1, "B2GP-PLYP-D3(BJ)": 0.2, "CCSD(T)": -0.12}, "agreement": "They disagree on its sign, and span 0.32 eV (533% of ωB97M-V's).", "of_which_eV": {"zero-point": -0.01, "spin–orbit": 0.09}, "dissociation_energy_of_WI⁻_into_these_in_ωB97M-V_eV": 1.75}, {"ion pair": "e⁻ + WI → W⁺ + I⁻ + e⁻", "eV": {"ωB97M-V": 7.51, "PBE0-D3(BJ)": 7.75, "r²SCAN-D4": 7.82, "B2GP-PLYP-D3(BJ)": 7.72, "CCSD(T)": 7.52}, "agreement": "They agree on its sign, and span 0.31 eV (4% of ωB97M-V's).", "of_which_eV": {"zero-point": -0.01, "spin–orbit": -0.21}}]}], "notes": ["In ωB97M-V the lowest dissociative ionisation here is e⁻ + WI → W⁺ + I + 2 e⁻, at 10.44 eV. It's the lowest in the other methods too.", "In ωB97M-V the lowest dissociative attachment here is e⁻ + WI → W + I⁻, at -0.06 eV. It's the lowest in the other methods too."]}, "structures": [{"species": "WI", "spin": "sextet", "⟨S²⟩_in_ωB97M-V": 8.76, "in_ωB97X-D3(BJ)": {"parts": [{"part": "W", "count": 1, "Hirshfeld_charge_e": 0.18, "Hirshfeld_spin": 4.82}, {"part": "I", "count": 1, "distances_Å": {"W–I": 2.586}, "Hirshfeld_charge_e": -0.18, "Hirshfeld_spin": 0.18}], "zero_point_energy_eV": 0.014, "harmonic_wavenumbers_cm⁻¹": "219", "atoms_Å": "W 0.000 0.000 0.000; I -2.566 -0.087 -0.304"}}, {"species": "WI⁺", "spin": "quintet", "⟨S²⟩_in_ωB97M-V": 6.06, "spins_relaxed": ["singlet", "triplet", "quintet", "septet"], "starts_relaxed": {"by DFT": 10}, "in_ωB97X-D3(BJ)": {"parts": [{"part": "W", "count": 1, "Hirshfeld_charge_e": 0.76, "Hirshfeld_spin": 3.98}, {"part": "I", "count": 1, "distances_Å": {"W–I": 2.469}, "Hirshfeld_charge_e": 0.23, "Hirshfeld_spin": 0.02}], "zero_point_energy_eV": 0.017, "harmonic_wavenumbers_cm⁻¹": "267", "atoms_Å": "W 0.000 0.000 0.000; I -2.451 -0.049 -0.298"}}, {"species": "WI⁻", "spin": "quintet", "⟨S²⟩_in_ωB97M-V": 6.19, "spins_relaxed": ["singlet", "triplet", "quintet", "septet"], "electronic_energies_of_other_low_spins_over_this_one_eV": {"septet": {"ωB97M-V": 0.21, "PBE0-D3(BJ)": -0.15, "r²SCAN-D4": -0.22, "B2GP-PLYP-D3(BJ)": 0.13}}, "starts_relaxed": {"by DFT": 10}, "in_ωB97X-D3(BJ)": {"parts": [{"part": "W", "count": 1, "Hirshfeld_charge_e": -0.58, "Hirshfeld_spin": 3.89}, {"part": "I", "count": 1, "distances_Å": {"W–I": 2.689}, "Hirshfeld_charge_e": -0.42, "Hirshfeld_spin": 0.11}], "zero_point_energy_eV": 0.01, "harmonic_wavenumbers_cm⁻¹": "168", "atoms_Å": "W 0.000 0.000 0.000; I -2.677 -0.083 -0.239"}}], "notes_on_the_results": {"doubts": ["The spin–orbit shift, which is only rough for a transition metal's ions, is 0.52 eV for e⁻ + WI → W⁺ + I + 2 e⁻ (and over 0.1 eV for the adiabatic ionisation energy, the vertical ionisation energy, the vertical electron affinity, the adiabatic electron affinity, the anion's vertical detachment energy and 4 more thresholds).", "The methods disagree on the spin of WI⁻: the septet is lower in PBE0-D3(BJ) and r²SCAN-D4, by up to 0.22 eV. The relaxed WI⁻ is taken as the quintet in every method.", "The quintet of W lies too close to its septet to be sure of its spin."]}, "run_times": ["ωB97X-D3(BJ) relaxations of a neutral species, with its vibrations, and its single points in four functionals and with spin–orbit coupling, and its ions at that structure, its Hartree–Fock orbitals and its dipole in small fields, in PySCF, 3 runs (1 to 2 atoms): 43 to 500 s each on 4 vCPUs (AMD EPYC).", "CCSD(T) in a quadruple-zeta basis, in PySCF, 3 runs (2 atoms): 130 to 271 s each on 8 vCPUs (AMD EPYC).", "ωB97X-D3(BJ) relaxations of a cation, with its vibrations, and its single points in four functionals and with spin–orbit coupling, in PySCF, 3 runs (1 to 2 atoms): 51 to 307 s each on 4 vCPUs (AMD EPYC, Intel Xeon).", "ωB97X-D3(BJ) relaxations of an anion, with its vibrations, and its single points in four functionals and with spin–orbit coupling, in PySCF, 3 runs (1 to 2 atoms): 39 to 454 s each on 4 vCPUs (AMD EPYC).", "CCSD(T) in a quadruple-zeta basis, in PySCF, 6 runs (1 atoms): 11 to 64 s each on 4 vCPUs (AMD EPYC)."]}